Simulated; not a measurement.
{"formula": "Y4MgSe7", "space_group": "Cm", "property": "Bader charges", "method": {"name": "r²SCAN+rVV10, with Bader's analysis of the density", "program": "our DFT code", "known_error": "In our tests on over 100 crystals, our DFT code's and VASP's mean charges of an element differed by 0.01 e in the median, and by about 0.3 e at most, in perchlorates, where our DFT code's match a calculation with all the electrons."}, "notes": ["Sites are numbered by element in the order of the structure's list, and are given only where an element's atoms differ by 0.05 e or more.", "A Bader charge is not an oxidation state: in a salt it's usually smaller, and in an alloy it also counts how the atoms share the space.", "Our own script averages the atoms' charges, and gives any maximum of the density on a bond between two like atoms of a non-metal or metalloid to those atoms."], "caution": "The crystal's structure or ground state is in some doubt; see the notes after the results.", "values": {"mean_charges_e": {"Y": 1.97, "Mg": 1.69, "Se": -1.36}, "charges_of_unlike_sites_e": {"Se1": -1.34, "Se2": -1.45, "Se3": -1.32, "Se4": -1.41, "Se5": -1.32, "Se6": -1.4, "Se7": -1.31}, "mean_basin_volumes_Å3": {"Y": 15.2, "Mg": 6.1, "Se": 33.1}}, "structure": {"cell": {"a": 13.087, "b": 3.947, "c": 11.987, "beta": 105.2}, "sites": [["Y", "2a", 0, 0, 0], ["Y", "2a", 0.1191, 0, 0.4373], ["Y", "2a", 0.3066, 0, 0.2003], ["Y", "2a", 0.693, 0, 0.7956], ["Mg", "2a", 0.8896, 0, 0.583], ["Se", "2a", 0.0361, 0, 0.7827], ["Se", "2a", 0.2728, 0, 0.6521], ["Se", "2a", 0.3386, 0, 0.9531], ["Se", "2a", 0.507, 0, 0.5177], ["Se", "2a", 0.6611, 0, 0.056], ["Se", "2a", 0.7492, 0, 0.3647], ["Se", "2a", 0.9657, 0, 0.2215]], "relaxed_in": "r²SCAN+rVV10", "starting_structure": "a calculated one from the Alexandria database"}, "ground_state": {"method": "r²SCAN+rVV10", "program": "our DFT code", "energy_above_hull_meV_per_atom": 15, "magnetic_order": "none"}, "notes_on_the_results": {"notes": ["The remaining notes are on the crystal's structure and ground state.", "At its size, the gap in r²SCAN+rVV10 is typically 20 to 40% too narrow, by our tests, and can be under half the real one."]}, "run_times": {"this_property": ["Our DFT code, r²SCAN+rVV10 single point with Bader charges (12 atoms, 120 k-points): 20 s on 16 vCPUs (AMD EPYC)."]}}